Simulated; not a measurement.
{"formula": "NH4RbSO4", "space_group": "Pnma", "property": "effective masses", "method": {"name": "r²SCAN without spin–orbit coupling or phonons, as the bare bands' conductivity masses, averaged over each edge's carriers at 300 K", "program": "The DFT code and BoltzTraP2 26.3.1", "known_error": "We have no test on bands as narrow as its holes', whose masses depend strongly on the functional, and whose real carriers often hop as small polarons, while in our tests the electrons' masses of 12 semiconductors were 8% off HSE06's."}, "notes": ["A carrier's mass is the harmonic mean over directions.", "The distance to the next band is the least at one k-point, among the states within 0.1 eV of the edge.", "The remaining notes are on the crystal's structure and ground state.", "The gap in r²SCAN is typically 20 to 30% too narrow, by our tests."], "caution": "The crystal's structure or ground state is in some doubt; see the notes after the results.", "structure": {"cell": {"a": 7.637, "b": 6.092, "c": 10.605}, "sites": [["Rb", "4c", 0.1777, 0.25, 0.104], ["N", "4c", 0.4608, 0.25, 0.8009], ["H", "4c", 0.0801, 0.25, 0.6526], ["H", "4c", 0.4773, 0.25, 0.7056], ["H", "8d", 0.1122, 0.6149, 0.3266], ["S", "4c", 0.2336, 0.25, 0.4293], ["O", "4c", 0.0424, 0.25, 0.4117], ["O", "4c", 0.2783, 0.25, 0.5665], ["O", "8d", 0.1895, 0.5507, 0.8699]], "relaxed_in": "r²SCAN", "starting_structure": "a calculated one from the Alexandria database"}, "values": {"electron_mass_mₑ": 0.5, "electron_masses_by_direction_mₑ": {"along c": 0.49, "along b": 0.49, "along a": 0.53}, "electron_density_of_states_mass_mₑ": 0.5, "effective_density_of_conduction_states_at_300_K_per_cm3": 8.8e+18, "conduction_bottom_at": "Γ", "distance_to_the_next_conduction_band_eV": 1.34, "hole_mass_mₑ": 12, "hole_masses_by_direction_mₑ": {"along a": 5.5, "along b": 23, "along c": 47}, "hole_density_of_states_mass_mₑ": 13, "effective_density_of_valence_states_at_300_K_per_cm3": 1.2e+21, "valence_top_at": "Γ", "distance_to_the_next_valence_band_eV": 0.0}, "ground_state": {"method": "r²SCAN", "program": "dft", "energy_above_hull_meV_per_atom": 4, "magnetic_order": "none"}, "notes_on_the_results": {"notes": ["The remaining notes are on the crystal's structure and ground state.", "The crystal's relaxation moved far from the starting structure."]}, "run_times": {"this_property": ["r²SCAN single point with band energies, 5 runs (44 atoms, 24 k-points): from 11 s (bands at 92 k-points) to 19 s (bands at 320 k-points) on 16 vCPUs, summing to 81 s.", "BoltzTraP2, band interpolation and Boltzmann transport (44 atoms, 13 bands, 238 irreducible k-points): 5 s on 4 vCPUs (AMD EPYC).", "Together these used 22 vCPU-minutes."]}}